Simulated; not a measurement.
{"film": "amorphous In–Zn oxide (In:Zn = 1:3)", "defect": "an oxygen vacancy", "method": "Plane-wave PAW DFT in VASP 6.6.1, with the potentials In_d, Ga_d_GW, Zn, O and H, at 450 eV, in a periodic amorphous cell of about 72 metal atoms, made self-consistent at the one k-point (¼, ¼, ¼). Each run begins with a rough one in PBEsol, which in a charged cell gives a BRMIX warning, as it starts from neutral atoms. Every run is a single point at a structure that r²SCAN relaxed in our DFT code, in a cell that a learned potential had quenched. A defect's structure is a minimum from a search about one site. It needn't be the lowest there, nor its charge the stable one. The cell has one defect for about 100 O, and a uniform background cancels any charge. Its O are matched to the perfect film's by the least movement, which also names any vacant site, and a distance from the defect is from the nearest of that site and its H. r²SCAN and LAK are meta-GGAs, and HSE06 is a screened hybrid. A hyperfine coupling, as ESR or ENDOR sees it, is between the cell's one unpaired electron and a nucleus, with the atoms at rest, scalar relativity and no spin–orbit coupling. It has an isotropic (Fermi contact) part and a dipolar one, and its principal values include both. The core's polarisation is included for O, and left out for the metals. The nuclear g-factors are 5.586 for ¹H, −0.758 for ¹⁷O, 1.231 for ¹¹⁵In, 1.344 for ⁶⁹Ga and 0.350 for ⁶⁷Zn, from PySCF's table. An atom's spin is that within its own sphere, so the atoms' spins add up to less than one, and H's small sphere holds only about 37% of a neutral H atom's. The spread is the share of the atoms over which the spin lies, by the participation ratio of their spins' sizes. The pattern's standard deviation is that in field of all the ESR lines together, resolved splittings included, from the couplings of all the cell's In, Ga and H, taken as those isotopes, over all directions, at a g of 2 and in a much greater field. It isn't one line's width, and where one nucleus gives most of it, ESR may see separate lines. In, Ga and Zn count as bonded to O within 2.65, 2.35 and 2.5 Å, and to H within 2.45, 2.2 and 2.25, and H to O within 1.3.", "film's_making": "The film is modelled by 7 cubic, periodic and stoichiometric cells of 153 atoms, with no surface and no hydrogen of their own. A learned potential cooled each from a melt, at 30 K/ps from 1,900 to 700 K, at no pressure. Most compositions were cooled more slowly, but those like this one then tend to crystallise. 3 more of this film's cells were dropped for beginning to crystallise. r²SCAN relaxed the cells to zero pressure, though a cube keeps a shear stress of about 1 GPa, and aged them: it put a vacancy (neutral, and +2) or a proton at each O, or a hydride beside each metal atom, relaxed, undid that and relaxed again, and kept any form that was over 0.04 eV lower with no O–O or metal–metal bond. A wider search can still find lower ones. A sputtered or ALD film isn't made so, and its structure may differ.", "known_errors": "Such a form is almost never the stable one, and many sites have none. Of about 2,100, 99% lay over the mean of the two neighbouring charges in HSE06, and a neutral H atom by 1.7 to 3.2 eV. In eight small radicals in r²SCAN, each element's largest principal values were on average within 3% of those of PySCF with all electrons. In another, whose spin lies in a p orbital of O, r²SCAN's isotropic part there was 50% too large, and HSE06's 4%. At a Zn with spin in its d shell, the core's term that is left out can exceed the isotropic coupling. In six defects' cells in r²SCAN, four k-points moved the largest isotropic coupling by at most 3%, though in three the gap closed, so a larger cell, which wasn't tried, might not hold the electron so. LAK's and HSE06's values are at r²SCAN's structure, and would differ at their own. No second code has repeated a film.", "lab_check": "Against the largest principal values at ten nuclei, of interstitial Zn in ZnSe, H in CaF₂, muonium in MgO and the radicals ZnH, GaO and InO, HSE06's median miss was 5%, with eight within 30%, which passes our bars of 15% and three quarters. r²SCAN's was 5%, and LAK's 6%. But the only Ga and In among them, in GaO and InO, were 46 and 68% too small in HSE06, 30 and 44% in r²SCAN, and 10 and 12% in LAK. We found no measured coupling of a vacancy, or in a film.", "series": "Hyperfine couplings: oxygen vacancies in amorphous In–Zn oxide (In:Zn = 1:3)", "cell": {"name": "cell 7, site 93", "atoms_with_no_defect": "In18 Zn54 O81", "side_Å": 12.42, "film's_density_g/cm³": 6.03}, "charge": "+1", "metals_about_the_vacant_site_in_the_perfect_film": "In2Zn2", "atoms_within_4_Å_of_the_defect_or_described_below,_by_their_numbers_in_this_cell,_xyz_in_Å": "the vacant site: 0.00 0.00 0.00; In 12: 1.61 -0.34 -0.65; In 17: -1.34 1.76 -0.54; O 97: -1.50 0.11 -1.81; Zn 20: -1.31 -1.15 1.80; O 143: -2.07 0.67 1.40; O 108: 0.55 -1.45 2.35; O 134: 2.63 0.68 0.80; Zn 19: 1.45 2.08 1.38; Zn 67: -1.95 -1.69 -1.41; O 133: 0.15 3.14 0.21; O 92: -1.97 -2.49 0.40; O 123: 2.39 -2.21 -0.06; O 90: 1.89 -1.15 -2.53; O 127: -0.32 -2.89 -1.77; O 131: 0.32 1.97 3.00; Zn 38: 0.78 0.14 3.58; O 140: -0.71 2.81 -2.38; Zn 58: -1.61 2.02 2.83; In 11: -0.85 0.87 -3.64; In 1: 1.01 3.98 -1.64", "about_this_form": ["In r²SCAN this form's highest filled level lies over the conduction edge or within 0.6 eV of it, so in a larger cell the band may take its electrons."], "electrons": "one more than O²⁻, OH⁻, H⁻ and H₂ need", "spin's_spread": {"r²SCAN": 0.059, "LAK": 0.051, "HSE06": 0.044}, "atom_with_the_most_spin_in_its_sphere": {"r²SCAN": "In 12", "LAK": "In 12", "HSE06": "In 12"}, "nuclei,_which_are_any_H_and_the_atoms_with_the_most_spin_or_contact_density": [{"nucleus": "¹¹⁵In of atom 12", "neighbours": "O at 2.05, 2.06 and 2.11 Å; nearest metal Zn at 3.16 Å", "from_the_defect_Å": 1.77, "in_the_perfect_film": "O at 2.05, 2.07, 2.12, 2.17 and 2.32 Å; nearest metal Zn at 3.14 Å", "moved_from_there_Å": 0.37, "spin_in_s,_p_and_d": {"r²SCAN": "0.081 0.062 0.012", "LAK": "0.092 0.072 0.009", "HSE06": "0.097 0.064 0.014"}, "isotropic_coupling_MHz": {"r²SCAN": 2509, "LAK": 2799, "HSE06": 2756}, "principal_values_MHz": {"r²SCAN": [2442, 2444, 2642], "LAK": [2721, 2724, 2953], "HSE06": [2678, 2684, 2906]}}, {"nucleus": "¹⁷O of atom 134", "neighbours_(and_how_many_O_each_metal_has)": "Zn at 1.92 Å (4 O), Zn at 1.94 Å (4 O), In at 2.05 Å (3 O)", "from_the_defect_Å": 2.83, "in_the_perfect_film": "Zn at 1.92 Å (4 O), Zn at 1.92 Å (4 O), In at 2.05 Å (5 O)", "moved_from_there_Å": 0.16, "spin_in_s,_p_and_d": {"r²SCAN": "0.008 0.096 0.000", "LAK": "0.008 0.102 0.000", "HSE06": "0.009 0.100 0.000"}, "isotropic_coupling_MHz": {"r²SCAN": -68, "LAK": -74, "HSE06": -72}, "principal_values_MHz": {"r²SCAN": [-49, -50, -105], "LAK": [-56, -56, -110], "HSE06": [-51, -52, -111]}}, {"nucleus": "¹⁷O of atom 90", "neighbours_(and_how_many_O_each_metal_has)": "Zn at 1.97 Å (5 O), In at 2.06 Å (3 O), In at 2.28 Å (6 O)", "from_the_defect_Å": 3.36, "in_the_perfect_film": "In at 2.07 Å (5 O), In at 2.26 Å (6 O), In at 2.30 Å (6 O), Zn at 2.45 Å (5 O)", "moved_from_there_Å": 1.5, "spin_in_s,_p_and_d": {"r²SCAN": "0.005 0.072 0.000", "LAK": "0.005 0.079 0.000", "HSE06": "0.006 0.075 0.000"}, "isotropic_coupling_MHz": {"r²SCAN": -43.8, "LAK": -48.0, "HSE06": -45.6}, "principal_values_MHz": {"r²SCAN": [-29.8, -30.1, -71.6], "LAK": [-33.9, -34.4, -75.7], "HSE06": [-30.7, -31.1, -75.2]}}, {"nucleus": "¹¹⁵In of atom 17", "neighbours": "O at 2.07, 2.09, 2.16, 2.21 and 2.34 Å; nearest metal Zn at 3.21 Å", "from_the_defect_Å": 2.28, "in_the_perfect_film": "O at 2.09, 2.13, 2.20, 2.21, 2.28 and 2.47 Å; nearest metal Zn at 3.05 Å", "moved_from_there_Å": 0.13, "spin_in_s,_p_and_d": {"r²SCAN": "0.015 0.007 0.003", "LAK": "0.013 0.005 0.003", "HSE06": "0.017 0.008 0.003"}, "isotropic_coupling_MHz": {"r²SCAN": 463, "LAK": 356, "HSE06": 481}, "principal_values_MHz": {"r²SCAN": [452, 454, 484], "LAK": [344, 347, 378], "HSE06": [468, 470, 505]}}, {"nucleus": "¹¹⁵In of atom 11", "neighbours": "O at 2.07, 2.08, 2.15, 2.17 and 2.31 Å; nearest metal Zn at 2.92 Å", "from_the_defect_Å": 3.84, "in_the_perfect_film": "O at 2.10, 2.17, 2.18, 2.26, 2.36 and 2.36 Å; nearest metal Zn at 2.95 Å", "moved_from_there_Å": 0.32, "spin_in_s,_p_and_d": {"r²SCAN": "0.003 0.000 0.000", "LAK": "0.003 0.000 0.000", "HSE06": "0.004 0.000 0.000"}, "isotropic_coupling_MHz": {"r²SCAN": 109, "LAK": 80, "HSE06": 104}, "principal_values_MHz": {"r²SCAN": [108, 108, 110], "LAK": [79, 80, 82], "HSE06": [103, 103, 106]}}, {"nucleus": "¹¹⁵In of atom 1", "neighbours": "O at 2.07, 2.10, 2.21, 2.21 and 2.27 Å; nearest metal Zn at 3.37 Å", "from_the_defect_Å": 4.42, "in_the_perfect_film": "O at 2.06, 2.19, 2.20, 2.23 and 2.25 Å; nearest metal Zn at 3.42 Å", "moved_from_there_Å": 0.14, "spin_in_s,_p_and_d": {"r²SCAN": "0.003 0.000 0.000", "LAK": "0.002 0.000 0.000", "HSE06": "0.003 0.000 0.000"}, "isotropic_coupling_MHz": {"r²SCAN": 81.4, "LAK": 55.7, "HSE06": 72.2}, "principal_values_MHz": {"r²SCAN": [80.8, 81.2, 82.2], "LAK": [55.2, 55.6, 56.3], "HSE06": [71.5, 71.8, 73.1]}}], "ESR_pattern's_standard_deviation_mT": {"whole": {"r²SCAN": 262.6, "LAK": 290.0, "HSE06": 287.7}, "without_the_nucleus_that_adds_most": {"r²SCAN": 50.5, "LAK": 38.5, "HSE06": 51.7}}, "run_times": ["r²SCAN single point with spin, and hyperfine couplings, in VASP (152 atoms): 2,010 s on 16 vCPUs (AMD EPYC).", "LAK single point with spin, and hyperfine couplings, in VASP (152 atoms): 1,476 s on 16 vCPUs (Intel Xeon).", "HSE06 single point with spin, and hyperfine couplings, in VASP (152 atoms): 2,526 s on 32 vCPUs (Intel Xeon)."]}